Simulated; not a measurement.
{"formula": "K3PrBi2Se6", "space_group": "C2/m", "property": "Bader charges", "method": {"name": "r²SCAN+rVV10, with Bader's analysis of the density", "program": "our DFT code", "known_error": "In our tests on ten compounds of lanthanides with 4f in the core, our DFT code's charge on the lanthanide was 0.03 to 0.08 e higher than VASP's, and no other element's differed by more."}, "notes": ["A Bader charge is not an oxidation state: in a salt it's usually smaller, and in an alloy it also counts how the atoms share the space.", "Our own script averages the atoms' charges, and gives any maximum of the density on a bond between two like atoms of a non-metal or metalloid to those atoms.", "The values leave out spin–orbit coupling.", "The remaining notes are on the crystal's structure and ground state.", "Pr is calculated as trivalent, with its 4f electrons held in the core, so their moment and levels are left out. Its PAW file is pslibrary's, regenerated with an added f projector that was set by agreement with VASP.", "Without spin–orbit coupling, the gap in r²SCAN+rVV10 of a compound of Pb, Bi or Po can be far wider than the real one, as it is in PbTe and Bi₂Te₃.", "With spin–orbit coupling a gap in r²SCAN+rVV10 is usually too narrow, so it needn't be nearer the real one than the gap without.", "The ground state's values with spin–orbit coupling are our DFT code's without it, plus the changes that VASP finds in r²SCAN, since our DFT code can't add it with our PAW files that hold 4f electrons in the core."], "caution": "The crystal's structure or ground state is in some doubt; see the notes after the results.", "structure": {"cell": {"a": 7.435, "b": 12.881, "c": 7.991, "beta": 108.07}, "sites": [["K", "2a", 0, 0, 0], ["K", "4g", 0, 0.3329, 0], ["Pr", "2d", 0, 0.5, 0.5], ["Bi", "4h", 0, 0.1667, 0.5], ["Se", "4i", 0.235, 0, 0.7159], ["Se", "8j", 0.2403, 0.3315, 0.7156]], "relaxed_in": "r²SCAN+rVV10", "starting_structure": "a calculated one from the Alexandria database"}, "values": {"mean_charges_e": {"K": 0.8, "Pr": 1.89, "Bi": 1.2, "Se": -1.11}, "mean_basin_volumes_Å3": {"K": 21.5, "Pr": 21.0, "Bi": 23.9, "Se": 38.4}}, "ground_state": {"method": "r²SCAN+rVV10", "program": "our DFT code", "energy_above_hull_meV_per_atom": 1, "magnetic_order_without_4f_moments": "none"}, "notes_on_the_results": {"notes": ["The remaining notes are on the crystal's structure and ground state.", "The ground state's band edges weren't searched for again with spin–orbit coupling, so its gap with that may be too wide."]}, "run_times": {"this_property": ["Our DFT code, r²SCAN+rVV10 single point with Bader charges (12 atoms, 108 k-points): 20 s on 16 vCPUs (Intel Xeon)."]}}